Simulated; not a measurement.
{"formula": "Pd8AsTe2", "space_group": "C2/m", "property": "orbital make-up of the electronic states", "method": {"name": "r²SCAN, with Löwdin's projections of the states", "program": "our DFT code", "known_error": "In our tests on 61 crystals, our DFT code and VASP agreed within 0.05 eV on a centre and 1 point on a share nine times in ten, but another choice of orbitals often changes a share by 10 to 60% of itself, and typically moves a centre by 0.1 eV, or by 0.3 for an early metal's d and 0.7 for a metal's p."}, "notes": ["Our DFT code projects the states on free atoms' orbitals, made orthogonal by Löwdin's method, and our own script averages over energy, so counts and shares are approximate.", "A shell's centre is the mean energy of the middle 80% of its filled states, over all its element's atoms, and its marks are the means around their 10% and 90% points. Its count includes its share of the bonds, so a formally empty shell has one too.", "Energies are from the Fermi level, and states are counted down to −12 eV, or −17 for As 4s, As 4p, Te 5s and Te 5p. A shell may have gaps between its marks, so its centre is a mean and needn't be a level. Weight in a distant band can pull a mark far out, and the centre too.", "Densities of states are of both spins, and are converged to about 5%, except beside narrow peaks and in dips. Those at the Fermi level are averaged over about 0.1 eV, so beside a steep edge they take in its tail.", "The rest of the states lies in shells that aren't named, such as most elements' outer s, or in no orbital, as between the atoms. Most metals' empty p shells aren't projected on, so their neighbours' counts and shares take in part of that weight.", "These states are calculated without spin–orbit coupling, which would split Te 5p."], "structure": {"cell": {"a": 14.309, "b": 4.289, "c": 6.664, "beta": 115}, "sites": [["Pd", "4i", 0.0803, 0, 0.4193], ["Pd", "4i", 0.1694, 0, 0.941], ["Pd", "4i", 0.3082, 0, 0.7092], ["Pd", "4i", 0.467, 0, 0.1665], ["As", "2a", 0, 0, 0], ["Te", "4i", 0.3293, 0, 0.334]], "relaxed_in": "r²SCAN", "starting_structure": "a calculated one from the Alexandria database"}, "values": {"filled_shells": {"Pd 4d": {"electrons_per_atom": 9.3, "centre_eV": -2.96, "lower_mark_eV": -5.1, "upper_mark_eV": -1.3}, "As 4s": {"electrons_per_atom": 1.6, "centre_eV": -12.2, "lower_mark_eV": -12.8, "upper_mark_eV": -5.0}, "As 4p": {"electrons_per_atom": 3.4, "centre_eV": -4.89, "lower_mark_eV": -6.7, "upper_mark_eV": -1.0}, "Te 5s": {"electrons_per_atom": 1.7, "centre_eV": -12.84, "lower_mark_eV": -13.5, "upper_mark_eV": -5.5}, "Te 5p": {"electrons_per_atom": 4.0, "centre_eV": -5.17, "lower_mark_eV": -6.9, "upper_mark_eV": -1.0}}, "states_at_the_fermi_level_per_eV_per_atom": 0.37, "mean_states_per_eV_per_atom_in_ranges_from_the_fermi_level": {"−1.5 to 0 eV": 0.72, "−0.3 to 0 eV": 0.41, "0 to 0.3 eV": 0.44, "0 to 1.5 eV": 0.4}, "shares_at_the_fermi_level_percent": {"Pd 4d": 55, "Te 5p": 20, "As 4p": 9, "Te 5s": 3, "As 4s": 2, "the rest": 11}, "states_at_the_fermi_level_per_eV_per_atom_of_its_element": {"Pd 4d": 0.28, "As 4s": 0.096, "As 4p": 0.35, "Te 5s": 0.069, "Te 5p": 0.42}}, "ground_state": {"method": "r²SCAN", "program": "our DFT code", "energy_above_hull_meV_per_atom": 36, "magnetic_order": "none"}, "notes_on_the_results": {"notes": ["Within 1.5 eV of the Fermi level the density of states, per eV and atom and averaged over about 0.1 eV, is highest (1.68) at the lower end of that range. Within 1.5 eV of the Fermi level it is lowest (0.18) at the upper end of that range."]}, "run_times": {"this_property": ["Our DFT code, r²SCAN single point with density of states (11 atoms, 486 k-points, 2,816-point k-mesh for the density of states): 78 s on 16 vCPUs (AMD EPYC)."]}}